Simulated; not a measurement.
{"formula": "Ta6CrFe5", "space_group": "Cmmm", "property": "plasma frequency and Fermi velocity", "method": {"name": "r²SCAN", "program": "The DFT code and BoltzTraP2 26.3.1", "known_error": "In our tests on 28 metals, its plasma frequencies missed the measured ones by 13% in the median and were mostly too high, most of all in the magnets Fe and FeSn, at 1.7 and 2.6 times the measured."}, "notes": ["BoltzTraP2 interpolated the bands from 9936 irreducible k-points. The sums over the Fermi surface are at 300 K, without spin–orbit coupling. The plasma frequency is Drude's, unscreened. All electrons are taken to have one mean free path λ, which isn't calculated. Correlations that make electrons heavier are left out.", "These are the figures of the magnetic order that is given, and can change much with that order.", "The remaining notes are on the crystal's structure and ground state.", "r²SCAN puts the magnetic metals Cr, Fe and Co too low in energy beside many of their compounds, so one that has been made can seem unstable, most of all where that element is among its competing phases.", "r²SCAN can give a metal moments that are too large, or that the real one lacks, and can choose the wrong order."], "values": {"plasma_frequency_eV": 3.79, "rms_fermi_velocity_1e5_m_per_s": 3.69, "resistivity_times_mean_free_path_1e-16_ohm_m2": 13.9, "lowest_plasma_frequency_eV": 3.58, "highest_plasma_frequency_eV": 3.94, "resistivity_times_mean_free_path_along_best_axis_1e-16_ohm_m2": 13.2, "resistivity_times_mean_free_path_along_worst_axis_1e-16_ohm_m2": 15.6, "spin_polarisation_of_current_percent": 20}, "structure": {"cell": {"a": 4.336, "b": 12.979, "c": 6.116}, "sites": [["Ta", "4k", 0, 0, 0.25], ["Ta", "8n", 0, 0.3335, 0.2501], ["Cr", "2b", 0.5, 0, 0], ["Fe", "2c", 0.5, 0, 0.5], ["Fe", "4i", 0, 0.1673, 0], ["Fe", "4j", 0, 0.1672, 0.5]], "relaxed_in": "r²SCAN", "starting_structure": "a calculated one from the Alexandria database"}, "ground_state": {"method": "r²SCAN", "program": "dft", "energy_above_hull_meV_per_atom": 55, "magnetic_order": "ferromagnetic"}, "notes_on_the_results": {"notes": ["The plasma frequency is 3.94 eV along c, 3.84 along a and 3.58 along b, with a root mean square of 3.79.", "The resistivity times λ is 13.2 × 10⁻¹⁶ Ω m² along a, 13.2 along c and 15.6 along b, with a harmonic mean of 13.9.", "The mean plasma frequency is 2.93 eV for the majority spin and 2.40 eV for the minority spin, which add in squares. In these sums the two spins have 0.47 and 0.11 states per eV and atom, with root-mean-square velocities of 3.17 and 5.38 × 10⁵ m/s. With one relaxation time, the current's spin polarisation is 20%, in favour of the majority spin."]}, "run_times": {"this_property": ["r²SCAN single point with band energies, 41 runs (12 atoms, 560 k-points, spin-polarised): from 25 s (bands at 442 k-points) to 55 s (bands at 473 k-points) on 16 vCPUs (AMD EPYC), summing to 28 min.", "BoltzTraP2, band interpolation and Boltzmann transport, 4 runs (12 atoms): from 6 s (17 bands, 88 irreducible k-points) to 20 s (18 bands, 1,296 irreducible k-points) on 4 vCPUs (AMD EPYC), summing to 41 s.", "BoltzTraP2, band interpolation and Boltzmann transport, 2 runs (12 atoms): 66 s (17 bands, 3,531 irreducible k-points) and 6.5 min (18 bands, 9,936 irreducible k-points) on 32 vCPUs (AMD EPYC).", "Together these used 12 vCPU-hours."]}}